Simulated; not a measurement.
{"formula": "CaBi4Ti4O15", "space_group": "Cmc2_1", "property": "electric field gradients and quadrupole couplings", "method": {"name": "r²SCAN", "program": "dft", "known_error": "In our tests on 74 crystals, 83 quadrupole couplings of various elements lay typically 10% from the measured ones, and within 25% four times in five, though small ones can be far off."}, "notes": ["The gradients are for atoms at rest. Vzz is the tensor's principal value of largest size. A coupling is the size of eQVzz/h, for the isotope's tabulated quadrupole moment Q (Stone, IAEA, INDC(NDS)-0833, 2021, and for Bi arXiv:2503.19488). A site's number counts its element's sites in the structure's order. The gradients are calculated with harder PAW data than usual, which can change the gradients at elements other than Bi by about a tenth.", "Spin–orbit coupling is left out, which can move the gradients at and beside Bi. In our tests it moved some heavy elements' by next to nothing, and Bi's in Bi₂Se₃ by over half.", "The remaining notes are on the crystal's structure and ground state.", "With spin–orbit coupling a gap in r²SCAN is usually too narrow, so it needn't be nearer the real one than the gap without."], "caution": "Some of these results are doubtful; see the notes after them.", "values": {"sites": {"Ca": {"Vzz_1e21_V_per_m2": -1.38, "asymmetry": 0.63, "isotope": "43Ca", "quadrupole_coupling_size_MHz": 1.36, "highest_NQR_line_MHz": 0.279}, "Bi1": {"Vzz_1e21_V_per_m2": -23.0, "asymmetry": 0.3, "Vzz_axis": "at 23° to its shortest bond (to O)", "isotope": "209Bi", "quadrupole_coupling_size_MHz": 234, "highest_NQR_line_MHz": 38.8}, "Bi2": {"Vzz_1e21_V_per_m2": -41.6, "asymmetry": 0.42, "Vzz_axis": "at 19° to its shortest bond (to O)", "isotope": "209Bi", "quadrupole_coupling_size_MHz": 424, "highest_NQR_line_MHz": 69.7}, "Ti1": {"Vzz_1e21_V_per_m2": 1.72, "asymmetry": 0.84, "isotope": "49Ti", "quadrupole_coupling_size_MHz": 10.3, "highest_NQR_line_MHz": 2.03}, "Ti2": {"Vzz_1e21_V_per_m2": 2.34, "asymmetry": 0.54, "isotope": "49Ti", "quadrupole_coupling_size_MHz": 14.0, "highest_NQR_line_MHz": 2.91}, "O1": {"Vzz_1e21_V_per_m2": 2.4, "asymmetry": 0.57, "isotope": "17O", "quadrupole_coupling_size_MHz": 1.48, "highest_NQR_line_MHz": 0.422}, "O2": {"Vzz_1e21_V_per_m2": 1.12, "asymmetry": 0.47, "isotope": "17O", "quadrupole_coupling_size_MHz": 0.695, "highest_NQR_line_MHz": 0.2}, "O3": {"Vzz_1e21_V_per_m2": -1.93, "asymmetry": 0.48, "isotope": "17O", "quadrupole_coupling_size_MHz": 1.19, "highest_NQR_line_MHz": 0.344}, "O4": {"Vzz_1e21_V_per_m2": 3.1, "asymmetry": 0.31, "isotope": "17O", "quadrupole_coupling_size_MHz": 1.92, "highest_NQR_line_MHz": 0.565}, "O5": {"Vzz_1e21_V_per_m2": -2.39, "asymmetry": 0.21, "isotope": "17O", "quadrupole_coupling_size_MHz": 1.48, "highest_NQR_line_MHz": 0.439}, "O6": {"Vzz_1e21_V_per_m2": -2.84, "asymmetry": 0.07, "isotope": "17O", "quadrupole_coupling_size_MHz": 1.76, "highest_NQR_line_MHz": 0.528}, "O7": {"Vzz_1e21_V_per_m2": -2.39, "asymmetry": 0.54, "isotope": "17O", "quadrupole_coupling_size_MHz": 1.48, "highest_NQR_line_MHz": 0.422}, "O8": {"Vzz_1e21_V_per_m2": -3.16, "asymmetry": 0.82, "isotope": "17O", "quadrupole_coupling_size_MHz": 1.95, "highest_NQR_line_MHz": 0.532}}}, "structure": {"cell": {"a": 40.844, "b": 5.415, "c": 5.464}, "sites": [["Ca", "4a", 0, 0.2398, -0.0003], ["Bi", "8b", 0.1012, 0.2452, 0.0219], ["Bi", "8b", 0.2188, 0.2723, 0.0447], ["Ti", "8b", 0.046, 0.2549, 0.4756], ["Ti", "8b", 0.1511, 0.2508, 0.4742], ["O", "4a", 0, 0.3292, 0.4262], ["O", "8b", 0.0385, 0.0395, 0.7285], ["O", "8b", 0.0528, 0.4534, 0.1484], ["O", "8b", 0.0934, 0.1864, 0.4277], ["O", "8b", 0.1369, 0.4862, 0.7195], ["O", "8b", 0.1467, 0.0318, 0.1765], ["O", "8b", 0.1936, 0.3063, 0.4648], ["O", "8b", 0.2501, 0.4895, 0.7676]], "relaxed_in": "r²SCAN", "starting_structure": "a guess, made by putting other elements into another crystal's structure, and relaxing or resizing it with learned potentials"}, "ground_state": {"method": "r²SCAN", "program": "dft", "energy_above_hull_meV_per_atom": 0, "magnetic_order": "none"}, "notes_on_the_results": {"notes": ["By Löwdin's projections, Bi1's p orbital along the axis of Vzz holds 0.57 electrons, and the two across it 0.51 each on average; Bi2's p orbital along the axis of Vzz holds 0.61 electrons, and the two across it 0.51 each on average. These counts move charge from anions to cations, so they compare only between sites with like neighbours, and to about 0.03 electron. In our tests an imbalance of under 0.2 electron followed the gradient poorly.", "Where the asymmetry is near 1, Vzz's sign and axis say little.", "The remaining notes are on the crystal's structure and ground state.", "The ground state's band edges weren't searched for again with spin–orbit coupling, so its gap with that may be too wide.", "Without spin–orbit coupling, a wide gap in r²SCAN of an oxide of Bi is typically within about 10% of the measured edge of absorption."]}, "run_times": {"this_property": ["r²SCAN single point with electric field gradients (48 atoms, 100 k-points, 800 eV cutoff): 1.8 min on 16 vCPUs (AMD EPYC).", "r²SCAN single point (48 atoms, 100 k-points): 60 s on 16 vCPUs (AMD EPYC).", "Together these used 45 vCPU-minutes."]}}